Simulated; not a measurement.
{"formula": "CuICl2", "space_group": "P-1", "property": "band gap", "method": {"name": "HSE06, without phonons or spin–orbit coupling", "program": "dft", "known_error": "In our tests HSE06 left no gap in two magnets that are measured to have one of about 1 eV or more."}, "notes": ["The calculation keeps the crystal's symmetry, so it could miss a gap that needs orbitals or charges to order, or atoms to pair.", "The remaining notes are on the crystal's structure and ground state.", "The ground state's two gaps alone don't show whether spin–orbit coupling has inverted the bands.", "Without a U, r²SCAN+rVV10 can turn an insulating oxide or halide with moments into a metal.", "r²SCAN+rVV10 can give a metal moments that are too large, or that the real one lacks, and can choose the wrong order."], "caution": "The crystal's structure or ground state is in some doubt; see the notes after the results.", "values": {"band_gap_eV": 0.0, "sizes_of_the_largest_moments_within_atomic_spheres_μB": {"Cu": 0.64, "Cl": 0.14}}, "structure": {"cell": {"a": 3.989, "b": 5.717, "c": 10.394, "alpha": 79.68, "beta": 69.39, "gamma": 82.05}, "sites": [["Cu", "2i", 0.2453, 0.2494, 0.0014], ["I", "2i", 0.1033, 0.2512, 0.5013], ["Cl", "2i", 0.0321, 0.5308, 0.1433], ["Cl", "2i", 0.4538, 0.966, 0.86]], "relaxed_in": "r²SCAN+rVV10", "starting_structure": "a calculated one from the Alexandria database"}, "ground_state": {"method": "r²SCAN+rVV10", "program": "dft", "energy_above_hull_meV_per_atom": 34, "band_gap_eV": 0.0, "band_gap_with_spin_orbit_eV": 0.06, "magnetic_order": "antiferromagnetic"}, "notes_on_the_results": {"notes": ["The bands touch, cross or nearly do, so any gap is under 0.05 eV.", "The band edges aren't followed once the gap has closed, so how far the bands overlap or have crossed is unknown.", "The remaining notes are on the crystal's structure and ground state.", "A non-collinear magnetic order, of which none was calculated, is likely to be lower."]}, "run_times": {"this_property": ["HSE06 single point with band energies, 4 runs (16 atoms, 48 k-points, spin-polarised): from 1.7 min (bands at 15 k-points) to 2.0 min (bands at 14 k-points) on 32 vCPUs (Intel Xeon), summing to 7.8 min.", "PBEsol+U single point, 2 runs (16 atoms, 8 k-points, spin-polarised): 10 to 14 s each on 4 vCPUs (Intel Xeon).", "PBEsol+U search for the lowest filling of the orbitals (16 atoms, 8 k-points, spin-polarised, light settings): 32 s on 4 vCPUs (Intel Xeon).", "Together these used 4.2 vCPU-hours."]}}